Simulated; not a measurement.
{"formula": "Eu2VSbO7", "space_group": "Ima2", "property": "electric field gradients and quadrupole couplings", "method": {"name": "r²SCAN", "program": "dft", "known_error": "In our tests on 74 crystals, none a known magnet or with a U, 83 quadrupole couplings lay typically 10% from the measured ones, but small ones can be far off, and in four salts with nearly degenerate d orbitals Fe's Mössbauer splittings were mostly 1.6 to 3 times too large."}, "notes": ["The gradients are for atoms at rest. Vzz is the tensor's principal value of largest size. A coupling is the size of eQVzz/h, for the isotope's tabulated quadrupole moment Q (Stone, IAEA, INDC(NDS)-0833, 2021). A site's number counts its element's sites in the structure's order.", "Spin–orbit coupling is left out, which can move the gradients at and beside Eu and Sb. In our tests it moved some heavy elements' by next to nothing, and Bi's in Bi₂Se₃ by over half.", "At V, O1, O2, O3, O4 and O5, a coarser mesh of k-points may change the gradient by up to a quarter, or by 0.04 × 10²¹ V/m² where it is small.", "The gradients are those of the magnetic state, whose order, uneven filling of the orbitals or slight distortion can give a site a gradient or an asymmetry that the structure's symmetry forbids. Where it makes a site's atoms differ, the largest is given. An NQR line leaves out the hyperfine field of that order, which would split it.", "The remaining notes are on the crystal's structure and ground state.", "r²SCAN can make the volume of a compound of divalent Eu 5% too small. It also binds trivalent Eu too weakly, by about 0.6 eV for each Eu atom beyond its usual error, in our test against measurement.", "r²SCAN can give a metal moments that are too large, or that the real one lacks, and can choose the wrong order."], "caution": "Some of these results are doubtful; see the notes after them.", "values": {"sites": {"Eu1": {"Vzz_1e21_V_per_m2": null}, "Eu2": {"Vzz_1e21_V_per_m2": null}, "V": {"Vzz_1e21_V_per_m2": 6.25, "asymmetry": 0.26, "isotope": "51V", "quadrupole_coupling_size_MHz": 7.86, "highest_NQR_line_MHz": 1.67}, "Sb": {"Vzz_1e21_V_per_m2": 9.39, "asymmetry": 0.27, "Vzz_axis": "towards a neighbouring O", "isotope": "121Sb", "quadrupole_coupling_size_MHz": 123, "highest_NQR_line_MHz": 36.5}, "O1": {"Vzz_1e21_V_per_m2": 8.38, "asymmetry": 0.77, "isotope": "17O", "quadrupole_coupling_size_MHz": 5.19, "highest_NQR_line_MHz": 1.42}, "O2": {"Vzz_1e21_V_per_m2": -0.07, "asymmetry": 0.92, "isotope": "17O", "quadrupole_coupling_size_MHz": 0.045, "highest_NQR_line_MHz": 0.012}, "O3": {"Vzz_1e21_V_per_m2": 1.12, "asymmetry": 0.41, "isotope": "17O", "quadrupole_coupling_size_MHz": 0.695, "highest_NQR_line_MHz": 0.202}, "O4": {"Vzz_1e21_V_per_m2": 7.97, "asymmetry": 0.37, "isotope": "17O", "quadrupole_coupling_size_MHz": 4.93, "highest_NQR_line_MHz": 1.44}, "O5": {"Vzz_1e21_V_per_m2": 7.82, "asymmetry": 0.39, "isotope": "17O", "quadrupole_coupling_size_MHz": 4.84, "highest_NQR_line_MHz": 1.41}}}, "structure": {"cell": {"a": 7.391, "b": 10.363, "c": 7.266}, "sites": [["Eu", "4a", 0, 0, 0], ["Eu", "4b", 0.25, 0.2496, 0.2504], ["V", "4b", 0.25, 0.7463, 0.7333], ["Sb", "4a", 0, 0, 0.5], ["O", "4b", 0.25, 0.0767, 0.5007], ["O", "4b", 0.25, 0.1231, -0.0002], ["O", "4b", 0.25, 0.6844, 0.5043], ["O", "8c", 0.0474, 0.6258, 0.8004], ["O", "8c", 0.0514, 0.625, 0.2]], "relaxed_in": "r²SCAN", "starting_structure": "a guess, made by putting other elements into another crystal's structure, and relaxing or resizing it with learned potentials"}, "ground_state": {"method": "r²SCAN", "program": "dft", "energy_above_hull_meV_per_atom": 13, "magnetic_order": "ferromagnetic"}, "notes_on_the_results": {"notes": ["In 10²¹ V/m², Vzz comes out as −23.8 (asymmetry 0.46) at Eu1 and −21.0 (asymmetry 0.06) at Eu2. That isn't given as a value, since the f shell isn't half full, and this calculation can't be relied on for which of its orbitals are filled.", "By Löwdin's projections, Sb's p orbital along the axis of Vzz holds 0.58 electrons, and the two across it 0.59 each on average. These counts move charge from anions to cations, so they compare only between sites with like neighbours, and to about 0.03 electron. In our tests an imbalance of under 0.2 electron followed the gradient poorly.", "Where the asymmetry is near 1, Vzz's sign and axis say little.", "The remaining notes are on the crystal's structure and ground state.", "Its Eu has a moment of about 6 μB, which marks it as trivalent, or nearly so. The real trivalent ion has no moment in its ground state, since its orbital moment, which is left out here, cancels its spin. r²SCAN also puts its one empty majority-spin 4f level at or just above the Fermi level, which closes any real gap or makes it far too narrow.", "The ground state's Fermi level lies about 0.1 eV above a gap of about 0.4 eV, with 2 electrons between them for every 22 atoms. r²SCAN puts europium's filled 4f states too high, which often closes a gap, and then makes its magnetic order unreliable. In that functional the crystal's electrons nearly fill whole bands, so the real one may well be a semiconductor."]}, "run_times": {"this_property": ["r²SCAN single point with electric field gradients, 2 runs (22 atoms, spin-polarised): 5.0 min (7×7×7 k-mesh) and 11 min (9×9×9 k-mesh) on 16 vCPUs (Intel Xeon).", "r²SCAN single point (22 atoms, 7×7×7 k-mesh, spin-polarised): 2.5 min on 16 vCPUs (AMD EPYC).", "Together these used 4.9 vCPU-hours."]}}